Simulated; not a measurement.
{"step": "HI* + O* → OH* + I*", "face": "CoSi(100)", "about": "Part of a network of reactions for the thermal atomic layer deposition of CoSi on itself. The slab was cut from the crystal at rev-vdW-DF2's lattice (a = 4.419 Å), and is 7.5 Å thick, with its lowest 50% of atoms held and Co and Si outermost. In rev-vdW-DF2 it had the lowest surface energy, by only 1 to 3%, of 29 endings of 6 low-index faces that aren't polar, each in its smallest cell, at chemical potentials midway between those of the film's equilibria with its two neighbouring solids. In rev-vdW-DF2's tests of this slab with Cl, CO and an adatom, a finer k-mesh than the energies' moved an energy of adsorption by up to 0.008 eV (0.5%), a wider cell (where the site was the same) by 0.005 eV (0.3%), and more held layers by 0.01 eV (0.7%), where the percentages are of those energies' mean size. The clean slab has no moment in rev-vdW-DF2, but r²SCAN+rVV10 has a magnetic state that is 20 meV an atom lower, which isn't used.", "method": "Plane-wave PAW DFT in our DFT code. rev-vdW-DF2 made the structures and vibrations, from starts that learned potentials proposed, and r²SCAN+rVV10, optB88-vdW and RPBE are single points on those structures. optB88-vdW is close kin to rev-vdW-DF2, so their agreement shows little, and RPBE has no dispersion, so it binds large fragments too weakly. A star marks what is adsorbed. Each fragment is alone in its cell on a clean face, where a film that grows is crowded and rough. Energies are electronic, with no zero-point energy unless they say so. The slab is Co48Si48, with its lowest 48 atoms held, in a cell of 1.17 nm² by 25 Å, with a dipole correction. Its k-mesh is 2×2 shifted for structures and 3×3 for energies, which are extrapolated from a Gaussian smearing of 0.2 eV. Each energy had a search for lower electronic states. rev-vdW-DF2's also tested for a magnet, and the other methods have spin only where it found one. Wavenumbers are with the slab held still, so by the reduced mass the stretch of a bond to one of its atoms is too low, by up to about half where that atom is much the lighter. Reactants and products are each at their lowest found, and apart, from runs that aren't among those timed here. Atoms count as bonded within 1.22 times the sum of their covalent radii plus 0.1 Å, and hollows of different stacking aren't told apart.", "search": "The learned potential PET-MAD began 18 scans and 40 guesses with the bonds half made, and refined the lowest, which it also tried at 24 other places. Another learned potential climbed from 32 copies of the lowest tops. DFT tried 2 of the lowest paths, and a lower one may exist. Moves between sites and conformers are taken to be faster than the step. One calculator jumped between all these structures, which is the likely cause of any warning on its trajectory's energy.", "known_errors": ["Against 15 barriers of small molecules on Ru, Rh, Ir and NiAl, derived from measurements (three are those of functionals that match molecular beams, one of them RPBE), the mean absolute error was 0.41 eV (46% of the mean size) in rev-vdW-DF2, 0.50 (55%) in r²SCAN+rVV10, 0.35 (39%) in optB88-vdW and 0.16 (18%) in RPBE. On average rev-vdW-DF2 put the 7 from the gas 0.56 eV (77%) too low, the 5 splittings on the surface 0.29 eV (31%) too low and the 3 recombinations 0.28 eV (22%) too high. In rev-vdW-DF2, 29 differences between them of over 0.2 eV (0.87 on average) were 58% off, and 86% had the right sign. So rev-vdW-DF2 missed our pass mark (0.2 eV and 25%, with differences under 50% off and 85% right in sign). RPBE met it. Trends between faces are barely tested. No measured case had a halogen, a precursor or a large ligand, or was on Mo or a silicide.", "A random 162 steps were searched again on PET-MAD alone, about three times as hard and from another seed. In rev-vdW-DF2 its top was over 0.1 eV lower (about 14% of a typical barrier) in 24, and that much higher in 11. Only 10 of the lower ones were converged saddles that lead to the products, and those were at most 0.5 eV lower.", "As a test of the program alone, VASP made r²SCAN+rVV10 single points on the same structures for 1099 steps of smaller fragments without spin. Its barriers differed from our DFT code's by a mean 0.004 eV (0.6% of their mean size), and by at most 0.03."], "outcome": "The top is a saddle that was converged on DFT's forces, with a negative curvature along its mode. DFT relaxations from its two sides gave the structures before and after it. Those could stop at 0.05 eV/Å, so either may be a shelf and no true minimum.", "top_above_the_reactants_eV": {"r²SCAN+rVV10": 0.28, "RPBE": 0.14}, "reaction_energy_eV": {"rev-vdW-DF2": -1.22, "r²SCAN+rVV10": -1.37, "optB88-vdW": -1.17, "RPBE": -1.39, "range": "0.22 eV, 17% of their mean size (0.20 eV without RPBE)", "signs": "agree"}, "rates": {"about": "By transition-state theory, at kT/h over the highest in free energy of the top and the two sides, with no tunnelling, diffusion or count of equivalent paths. Where two fragments meet, a constant is per site, and is to be multiplied by both coverages. The adsorbate's atoms vibrate harmonically on a rigid slab, with imaginary modes and those under 50 cm⁻¹ raised to that, which understates the entropy of what is loosely bound.", "°C": [200, 300, 400], "forward": {"rev-vdW-DF2_zero_point_change_to_the_top_eV": -0.03, "rev-vdW-DF2_prefactor_over_the_top_at_300_°C_per_s": "3.6e+12", "log10_rate_constant_per_s": {"rev-vdW-DF2": [10.3, 10.7, 11.0], "r²SCAN+rVV10": [9.9, 10.4, 10.7], "optB88-vdW": [10.2, 10.6, 10.9], "RPBE": [11.4, 11.6, 11.8], "range": [1.5, 1.2, 1.1], "range_without_RPBE": [0.4, 0.3, 0.3]}}, "backward": {"rev-vdW-DF2_zero_point_change_to_the_top_eV": -0.16, "rev-vdW-DF2_prefactor_over_the_top_at_300_°C_per_s": "5.3e+12", "log10_rate_constant_per_s": {"rev-vdW-DF2": [-1.2, 1.2, 2.9], "r²SCAN+rVV10": [-3.2, -0.4, 1.6], "optB88-vdW": [-0.8, 1.6, 3.3], "RPBE": [-1.9, 0.7, 2.5], "range": [2.4, 2.0, 1.7], "range_without_RPBE": [2.4, 2.0, 1.7]}}}, "in_rev-vdW-DF2": {"apart": {"HI*": "I to 1 Co", "O*": "O to 1 Co and 2 Si", "I*": "I to 1 Co and 1 Si", "OH*": "O to 1 Co and 1 Si"}, "along_the_path": {"before": {"eV_against_the_top_on_the_structures_mesh": -0.23, "parting_I1–H2_Å": 1.65, "forming_H2–O3_Å": 3.49, "bonded": "I to 1 Co; O to 1 Co and 1 Si"}, "top": {"eV_against_the_top_on_the_structures_mesh": 0.0, "parting_I1–H2_Å": 1.75, "forming_H2–O3_Å": 1.75, "bonded": "I to 1 Co; O to 1 Co and 1 Si"}, "after": {"eV_against_the_top_on_the_structures_mesh": -1.4, "parting_I1–H2_Å": 3.13, "forming_H2–O3_Å": 0.98, "bonded": "I to 1 Co and 1 Si; O to 1 Si"}}, "at_the_top": {"bonds_to_the_slab_Å": {"I1–Co(s)": [2.72], "O3–Si(s)": [1.64], "O3–Co(s)": [2.16]}, "own_bonds_Å": {"I1–H2": 1.75}, "bader_charge_e": -1.24, "bader_charges_e": {"I1": -0.03, "H2": 0.15, "O3": -1.35}, "work_function_eV": {"clean": 4.79, "with_it": 4.87}, "d_band_centre_of_the_bonded_atoms_when_clean_eV": -1.05, "moment_of_the_cell_μB": 0.37, "largest_move_of_a_slab_atom_Å": 0.18, "wavenumbers_cm-1": "288i 38 55 84 173 588 678 762 1111", "structure_Å": "I1 0.00 0.00 2.52; H2 -0.15 1.68 2.04; O3 0.04 3.28 1.37; Co(s) -0.20 -1.18 0.08; Si(s) 0.89 2.80 0.06; Co(s) -0.26 5.01 0.10"}}, "doubts": ["Some of these results are doubtful; see the notes after them."], "notes_on_the_results": {"doubts": ["OH* has a moment, but r²SCAN+rVV10 would make the whole slab a magnet. So that method ran without spin, and its energy includes rev-vdW-DF2's change with spin, of -0.00 eV.", "The top has a moment, but r²SCAN+rVV10 would make the whole slab a magnet. So that method ran without spin, and its energy includes rev-vdW-DF2's change with spin, of -0.01 eV."]}, "run_times": ["a search for a fragment's poses with the learned potential PET-MAD (98 atoms): 276 s on 16 vCPUs (AMD EPYC).", "a search for a step's saddles with the learned potential PET-MAD (99 atoms): 1,511 s on 16 vCPUs (AMD EPYC).", "rev-vdW-DF2 search for a saddle and its ends in our DFT code, with the learned potential PET-MAD choosing the steps, 2 runs (99 atoms): 393 to 825 s each on 16 vCPUs (AMD EPYC).", "rev-vdW-DF2 relaxation of a slab in our DFT code (96 atoms): 26 s on 16 vCPUs (AMD EPYC).", "rev-vdW-DF2 single point on a slab in our DFT code, with a search for lower electronic states, 4 runs (96 to 99 atoms): 18 to 700 s each on 16 vCPUs (AMD EPYC).", "r²SCAN+rVV10 single point on a slab in our DFT code, with a search for lower electronic states, 2 runs (96 to 99 atoms): 173 to 221 s each on 16 vCPUs (AMD EPYC).", "optB88-vdW single point on a slab in our DFT code, with a search for lower electronic states, 2 runs (96 to 99 atoms): 42 to 1,564 s each on 16 vCPUs (AMD EPYC).", "RPBE single point on a slab in our DFT code, with a search for lower electronic states, 2 runs (96 to 99 atoms): 36 to 1,089 s each on 16 vCPUs (AMD EPYC).", "searches for saddles and their ends with a learned potential, and not DFT (99 atoms): 25 s on one shared H100.", "rev-vdW-DF2 force constants of an adsorbate by finite differences in our DFT code (99 atoms): 418 s on 16 vCPUs (AMD EPYC)."]}